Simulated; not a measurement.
{"formula": "Cu4Au3Al2", "space_group": "P-1", "property": "Mössbauer parameters", "of": {"nucleus": "197Au"}, "method": {"name": "r²SCAN", "program": "dft", "known_error": "Those of linear gold(I) were 11 to 38% too small, and those of square-planar gold(III) up to 1.9 mm/s off, most of all where the measured one is near zero."}, "notes": ["Spin–orbit coupling is left out, which can move the gradients at and beside Au. In our tests it moved some heavy elements' by next to nothing, and Bi's in Bi₂Se₃ by over half.", "The line was fitted to shifts from −1.47 to +2.45 mm/s, so one outside that range may be further off."], "structure": {"cell": {"a": 4.527, "b": 4.767, "c": 7.021, "alpha": 72.42, "beta": 77.53, "gamma": 62}, "sites": [["Cu", "2i", 0.1116, 0.7747, 0.6624], ["Cu", "2i", 0.3218, 0.3596, 0.9961], ["Au", "1a", 0, 0, 0], ["Au", "2i", 0.449, 0.1268, 0.6703], ["Al", "2i", 0.2309, 0.54, 0.3242]], "relaxed_in": "r²SCAN", "starting_structure": "a calculated one from the Alexandria database"}, "values": {"sites": {"Au1": {"isomer_shift_mm_per_s": null, "quadrupole_splitting_mm_per_s": 1.42, "Vzz_1e21_V_per_m2": 12.6, "asymmetry": 0.6, "Vzz_axis": "at 38° to its shortest bond (to Al)"}, "Au2": {"isomer_shift_mm_per_s": null, "quadrupole_splitting_mm_per_s": -0.96, "Vzz_1e21_V_per_m2": -8.32, "asymmetry": 0.74, "Vzz_axis": "at 78° to its shortest bond (to Al)"}}}, "ground_state": {"method": "r²SCAN", "program": "dft", "energy_above_hull_meV_per_atom": 25, "magnetic_order": "none"}, "notes_on_the_results": {"notes": ["The parameters are for atoms at rest. Velocities are for the γ ray of 77.3 keV. The splitting has the sign of eQVzz, for the ground level's tabulated quadrupole moment Q of +547 mb (Stone, IAEA, INDC(NDS)-0833, 2021). A site's number counts its element's sites in the structure's order.", "At Au1 the isomer shift comes out as +2.05 mm/s.", "At Au2 the isomer shift comes out as +2.62 mm/s.", "By Löwdin's projections in the DFT code, Au1's d orbitals hold 9.70 electrons, and dxy + dx²−y² − (dxz + dyz)/2 − dz² is +0.01, with z along the axis of Vzz; Au2's d orbitals hold 9.65 electrons, and dxy + dx²−y² − (dxz + dyz)/2 − dz² is 0.00, with z along the axis of Vzz. These counts move charge from anions to cations, so they compare only between sites with like neighbours, and to about 0.03 electron. A positive imbalance makes Vzz more positive, but uneven p orbitals, which aren't counted, often outweigh it.", "The isomer shift is against a source in Pt, from the density at the nucleus by a straight line that is fitted to the measured shifts of 12 sites. It misses those by nearly a fifth of their range, so the shift isn't given as a value."]}, "run_times": {"this_property": ["r²SCAN single point with electric field gradients (9 atoms, 3,366 k-points): 2.2 min on 16 vCPUs (Intel Xeon).", "r²SCAN single point with electric field gradients on a coarser k-mesh as a check (9 atoms, 1,456 k-points): 64 s on 16 vCPUs (Intel Xeon).", "r²SCAN single point (9 atoms, 792 k-points): 30 s on 16 vCPUs (AMD EPYC).", "Together these used 61 vCPU-minutes."]}}